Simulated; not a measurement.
{"formula": "TiWO4", "space_group": "Cmmm", "property": "band gap", "method": {"name": "HSE06, without phonons or spin–orbit coupling", "program": "dft", "known_error": "In our one test on a magnet of a 4d or 5d metal HSE06's gap was about 2 eV wider than the measured one, and in 44 magnetic insulators of 3d metals it missed by 0.7 eV on average."}, "notes": ["Those differ slightly, which adds to the error of any difference between the runs, and can by itself fail a check.", "Whether the gap is direct is judged in the zone of the magnetic cell, which is 4 times as large as the crystal's primitive cell and folds its bands.", "Spin–orbit coupling, which is left out, may change this gap.", "An atomic sphere holds only a third to three quarters of a 4d or 5d ion's spin.", "The remaining notes are on the crystal's structure and ground state.", "The gap in r²SCAN+U may be too narrow, but a U on Mo or W can also open a gap in a crystal that is really a metal.", "The magnetic orders were compared without spin–orbit coupling, which is strong on W, and can change which is lowest.", "r²SCAN+U can choose the wrong magnetic order, or give one to a crystal that really has none."], "caution": "Some of these results are doubtful; see the notes after them.", "values": {"band_gap_eV": 0.31, "gap_type": "indirect", "least_direct_gap_eV": 0.54, "band_gap_with_spin_orbit_eV": null, "sizes_of_the_largest_moments_within_atomic_spheres_μB": {"W": 0.79}}, "structure": {"cell": {"a": 6.565, "b": 6.678, "c": 3.023}, "sites": [["Ti", "2a", 0, 0, 0], ["W", "2c", 0.5, 0, 0.5], ["O", "4h", 0.195, 0, 0.5], ["O", "4i", 0, 0.2913, 0]], "relaxed_in": "r²SCAN+U (U = 1.4 eV on Ti and 3 eV on W)", "starting_structure": "a calculated one from the Alexandria database"}, "ground_state": {"method": "r²SCAN+U", "program": "dft", "energy_above_hull_meV_per_atom": 19, "band_gap_eV": 0.66, "band_gap_with_spin_orbit_eV": 0.67, "magnetic_order": "antiferromagnetic"}, "notes_on_the_results": {"notes": ["HSE06 can hold up moments and open a false gap in a compound of a 4d or 5d metal that is really a metal, as many ruthenates and molybdates are.", "HSE06 with spin–orbit coupling isn't set up here for magnets. The change that the coupling makes in r²SCAN+U would leave a gap of 0.32 eV, but what it does to this partly filled shell there needn't hold in HSE06.", "The remaining notes are on the crystal's structure and ground state.", "Another structure of this formula, one from the Materials Project in space group P2/m, lies 6 meV per atom below the crystal.", "In rougher runs, whose k-points may differ, another magnetic order has nearly the lowest one's energy, and a gap in r²SCAN+U that is about 0.4 eV narrower.", "Against the structure on which the magnetic orders were first compared, the lowest one's relaxation strains the crystal by up to 2.9% and shifts atoms by up to 0.04 Å.", "A U works against bonds between atoms of Mo or W, and favours moments in their place: in our tests with r²SCAN, it removed the pairs of MoO₂'s measured structure, and took the real La₂Mo₂O₇ from 9 to 67 meV per atom above the hull. Here such atoms have moments and lie near enough to bond, so those moments, the structure and any gap may be false, and the crystal may seem more stable than it is."]}, "run_times": {"this_property": ["HSE06 single point with band energies (24 atoms, 36 k-points, bands at 5 k-points, spin-polarised): 70 s on 16 vCPUs (AMD EPYC).", "PBEsol+U single point, 2 runs (24 atoms, 3×3×3 k-mesh, spin-polarised): 12 to 21 s each on 4 vCPUs (AMD EPYC).", "PBEsol+U search for the lowest filling of the orbitals (24 atoms, 3×3×3 k-mesh, spin-polarised, light settings): 50 s on 4 vCPUs (AMD EPYC).", "HSE06 single point with band energies (24 atoms, 36 k-points, bands at 6 k-points, spin-polarised): 6.2 min on 16 vCPUs (AMD EPYC).", "Together these used 2.1 vCPU-hours."]}}